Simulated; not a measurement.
{"series": "Ions by the loss of H from CH2IX, in the gas", "what_changes": "the ligand X", "about": "These values are gathered from the members' own records, and the series may have further members that aren't given here. A pair of members is compared in the methods that have both. The methods disagree on it if two put it in opposite orders, each by more than any stated margin, and it's otherwise too close to tell if one is within that margin. Signs are counted likewise. A percentage is null where the mean size is within the margin. Agreement between methods doesn't show that they're right.", "quantities": [{"quantity": "the threshold at 0 K of dissociative attachment, with the electron on what is lost, in eV", "methods_and_checks": ["A threshold is the least energy that an electron has to bring for the parts at rest, with no barrier or resonance calculated, and a negative one means that the step gives out energy. Single points in PySCF, in a triple-zeta basis with diffuse functions (quadruple zeta for CCSD(T)), on ωB97X-D3(BJ) structures, with a shared spin–orbit shift and, unless the value is vertical, zero-point energy. A member may never have been made. Each ion has the lowest form that any start reached. Other isomers weren't searched for, and may lie lower. Thresholds of attachment aren't checked against measurements."], "members": [{"member": "e⁻ + CH2FI → CHFI + H⁻ (X = F)", "ωB97M-V": 3.44, "PBE0-D3(BJ)": 3.45, "r²SCAN-D4": 3.29, "B2GP-PLYP-D3(BJ)": 3.61, "CCSD(T)": 3.48}, {"member": "e⁻ + CH2ClI → CHClI + H⁻ (X = Cl)", "ωB97M-V": 3.31, "PBE0-D3(BJ)": 3.32, "r²SCAN-D4": 3.15, "B2GP-PLYP-D3(BJ)": 3.49, "CCSD(T)": 3.35}, {"member": "e⁻ + CH2BrI → CHBrI + H⁻ (X = Br)", "ωB97M-V": 3.35, "PBE0-D3(BJ)": 3.36, "r²SCAN-D4": 3.19, "B2GP-PLYP-D3(BJ)": 3.52, "CCSD(T)": 3.38}], "agreement": {"margin": 0.05, "all methods": {"on_each_member's_sign": {"agree": 3, "disagree": 0}, "on_each_pair's_order": {"agree": 2, "disagree": 0, "too_close_to_tell": 1}}, "PBE0-D3(BJ) against ωB97M-V": {"on_each_member's_sign": {"agree": 3, "disagree": 0}, "on_each_pair's_order": {"agree": 2, "disagree": 0, "too_close_to_tell": 1}, "mean_difference": 0.01, "mean_absolute_difference_as_percent_of_the_mean_size": 0.3, "mean_absolute_difference_in_changes_between_members_as_percent_of_their_mean_size": 0.0}, "r²SCAN-D4 against ωB97M-V": {"on_each_member's_sign": {"agree": 3, "disagree": 0}, "on_each_pair's_order": {"agree": 2, "disagree": 0, "too_close_to_tell": 1}, "mean_difference": -0.157, "mean_absolute_difference_as_percent_of_the_mean_size": 4.7, "mean_absolute_difference_in_changes_between_members_as_percent_of_their_mean_size": 7.7}, "B2GP-PLYP-D3(BJ) against ωB97M-V": {"on_each_member's_sign": {"agree": 3, "disagree": 0}, "on_each_pair's_order": {"agree": 2, "disagree": 0, "too_close_to_tell": 1}, "mean_difference": 0.173, "mean_absolute_difference_as_percent_of_the_mean_size": 5.1, "mean_absolute_difference_in_changes_between_members_as_percent_of_their_mean_size": 7.7}, "CCSD(T) against ωB97M-V": {"on_each_member's_sign": {"agree": 3, "disagree": 0}, "on_each_pair's_order": {"agree": 2, "disagree": 0, "too_close_to_tell": 1}, "mean_difference": 0.0367, "mean_absolute_difference_as_percent_of_the_mean_size": 1.1, "mean_absolute_difference_in_changes_between_members_as_percent_of_their_mean_size": 7.7}}}, {"quantity": "the threshold at 0 K of dissociative ionisation, in eV", "methods_and_checks": ["A threshold is the least energy that an electron has to bring for the parts at rest, with no barrier or resonance calculated, and a negative one means that the step gives out energy. Single points in PySCF, in a triple-zeta basis with diffuse functions (quadruple zeta for CCSD(T)), on ωB97X-D3(BJ) structures, with a shared spin–orbit shift and, unless the value is vertical, zero-point energy. A member may never have been made. Each ion has the lowest form that any start reached. Other isomers weren't searched for, and may lie lower. The check that follows covers only the members that are marked as within it. On 16 measured thresholds of dissociative ionisation (of halomethanes, three hydrides and three carbonyls), ωB97M-V is off by a mean of 0.25 eV (2.1%), which passes the limit of 3% that was set beforehand, as do its trends."], "members": [{"member": "e⁻ + CH2FI → CHFI⁺ + H + 2 e⁻ (X = F)", "note": "It's within the check.", "ωB97M-V": 12.27, "PBE0-D3(BJ)": 12.2, "r²SCAN-D4": 12.15, "B2GP-PLYP-D3(BJ)": 12.19, "CCSD(T)": 12.26}, {"member": "e⁻ + CH2ClI → CHClI⁺ + H + 2 e⁻ (X = Cl)", "note": "It's within the check.", "ωB97M-V": 12.06, "PBE0-D3(BJ)": 11.95, "r²SCAN-D4": 11.88, "B2GP-PLYP-D3(BJ)": 11.93, "CCSD(T)": 12.05}, {"member": "e⁻ + CH2BrI → CHBrI⁺ + H + 2 e⁻ (X = Br)", "note": "It's within the check.", "ωB97M-V": 12.04, "PBE0-D3(BJ)": 11.9, "r²SCAN-D4": 11.82, "B2GP-PLYP-D3(BJ)": 11.87, "CCSD(T)": 12.0}], "agreement": {"margin": 0.05, "all methods": {"on_each_member's_sign": {"agree": 3, "disagree": 0}, "on_each_pair's_order": {"agree": 2, "disagree": 0, "too_close_to_tell": 1}}, "PBE0-D3(BJ) against ωB97M-V": {"on_each_member's_sign": {"agree": 3, "disagree": 0}, "on_each_pair's_order": {"agree": 2, "disagree": 0, "too_close_to_tell": 1}, "mean_difference": -0.107, "mean_absolute_difference_as_percent_of_the_mean_size": 0.9, "mean_absolute_difference_in_changes_between_members_as_percent_of_their_mean_size": 30.4}, "r²SCAN-D4 against ωB97M-V": {"on_each_member's_sign": {"agree": 3, "disagree": 0}, "on_each_pair's_order": {"agree": 2, "disagree": 0, "too_close_to_tell": 1}, "mean_difference": -0.173, "mean_absolute_difference_as_percent_of_the_mean_size": 1.4, "mean_absolute_difference_in_changes_between_members_as_percent_of_their_mean_size": 43.5}, "B2GP-PLYP-D3(BJ) against ωB97M-V": {"on_each_member's_sign": {"agree": 3, "disagree": 0}, "on_each_pair's_order": {"agree": 2, "disagree": 0, "too_close_to_tell": 1}, "mean_difference": -0.127, "mean_absolute_difference_as_percent_of_the_mean_size": 1.0, "mean_absolute_difference_in_changes_between_members_as_percent_of_their_mean_size": 39.1}, "CCSD(T) against ωB97M-V": {"on_each_member's_sign": {"agree": 3, "disagree": 0}, "on_each_pair's_order": {"agree": 2, "disagree": 0, "too_close_to_tell": 1}, "mean_difference": -0.02, "mean_absolute_difference_as_percent_of_the_mean_size": 0.2, "mean_absolute_difference_in_changes_between_members_as_percent_of_their_mean_size": 13.0}}}, {"quantity": "the threshold at 0 K of dissociative attachment, with the electron on what remains, in eV", "methods_and_checks": ["A threshold is the least energy that an electron has to bring for the parts at rest, with no barrier or resonance calculated, and a negative one means that the step gives out energy. Single points in PySCF, in a triple-zeta basis with diffuse functions (quadruple zeta for CCSD(T)), on ωB97X-D3(BJ) structures, with a shared spin–orbit shift and, unless the value is vertical, zero-point energy. A member may never have been made. Each ion has the lowest form that any start reached. Other isomers weren't searched for, and may lie lower. Thresholds of attachment aren't checked against measurements."], "members": [{"member": "e⁻ + CH2FI → CHFI⁻ + H (X = F)", "ωB97M-V": 2.61, "PBE0-D3(BJ)": 2.64, "r²SCAN-D4": 2.56, "B2GP-PLYP-D3(BJ)": 2.65, "CCSD(T)": 2.63}, {"member": "e⁻ + CH2ClI → CHClI⁻ + H (X = Cl)", "ωB97M-V": 2.42, "PBE0-D3(BJ)": 2.39, "r²SCAN-D4": 2.31, "B2GP-PLYP-D3(BJ)": 2.41, "CCSD(T)": 2.38}, {"member": "e⁻ + CH2BrI → CHBrI⁻ + H (X = Br)", "ωB97M-V": 2.32, "PBE0-D3(BJ)": 2.28, "r²SCAN-D4": 2.19, "B2GP-PLYP-D3(BJ)": 2.3, "CCSD(T)": 2.26}], "agreement": {"margin": 0.05, "all methods": {"on_each_member's_sign": {"agree": 3, "disagree": 0}, "on_each_pair's_order": {"agree": 3, "disagree": 0}}, "PBE0-D3(BJ) against ωB97M-V": {"on_each_member's_sign": {"agree": 3, "disagree": 0}, "on_each_pair's_order": {"agree": 3, "disagree": 0}, "mean_difference": -0.0133, "mean_absolute_difference_as_percent_of_the_mean_size": 1.4, "mean_absolute_difference_in_changes_between_members_as_percent_of_their_mean_size": 24.1}, "r²SCAN-D4 against ωB97M-V": {"on_each_member's_sign": {"agree": 3, "disagree": 0}, "on_each_pair's_order": {"agree": 3, "disagree": 0}, "mean_difference": -0.0967, "mean_absolute_difference_as_percent_of_the_mean_size": 3.9, "mean_absolute_difference_in_changes_between_members_as_percent_of_their_mean_size": 27.6}, "B2GP-PLYP-D3(BJ) against ωB97M-V": {"on_each_member's_sign": {"agree": 3, "disagree": 0}, "on_each_pair's_order": {"agree": 3, "disagree": 0}, "mean_difference": 0.00333, "mean_absolute_difference_as_percent_of_the_mean_size": 1.0, "mean_absolute_difference_in_changes_between_members_as_percent_of_their_mean_size": 20.7}, "CCSD(T) against ωB97M-V": {"on_each_member's_sign": {"agree": 3, "disagree": 0}, "on_each_pair's_order": {"agree": 3, "disagree": 0}, "mean_difference": -0.0267, "mean_absolute_difference_as_percent_of_the_mean_size": 1.6, "mean_absolute_difference_in_changes_between_members_as_percent_of_their_mean_size": 27.6}}}]}